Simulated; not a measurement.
{"formula": "SrBiAuTe3", "space_group": "P2_1/m", "property": "orbital make-up of the electronic states", "method": {"name": "r²SCAN+rVV10, with Löwdin's projections of the states", "program": "our DFT code", "known_error": "In our tests on 61 crystals, our DFT code and VASP agreed within 0.05 eV on a centre and 1 point on a share nine times in ten, but another choice of orbitals often changes a share by 10 to 60% of itself, and typically moves a centre by 0.1 eV, or by 0.3 for an early metal's d and 0.7 for a metal's p."}, "notes": ["Our DFT code projects the states on free atoms' orbitals, made orthogonal by Löwdin's method, and our own script averages over energy, so counts and shares are approximate.", "A shell's centre is the mean energy of the middle 80% of its filled states, over all its element's atoms, and its marks are the means around their 10% and 90% points. Its count includes its share of the bonds, so a formally empty shell has one too.", "Energies are from the valence-band top, and states are counted down to −12 eV, or −17 for Bi 6s, Bi 6p, Te 5s and Te 5p. A shell may have gaps between its marks, so its centre is a mean and needn't be a level. Weight in a distant band can pull a mark far out, and the centre too.", "The shares of the highest filled and the lowest empty state are means over any states that are degenerate with them. Those within 0.3 eV can differ, since a flatter band nearby can outweigh that state.", "The rest of the states lies in shells that aren't named, such as most elements' outer s, or in no orbital, as between the atoms. Most metals' empty p shells aren't projected on, so their neighbours' counts and shares take in part of that weight.", "The empty d shell of Sr is projected on for the shares, and not for the counts.", "The d shell of Sr is wide enough to take in part of the neighbours' states, so its weight in the filled states can be too high.", "These states are calculated without spin–orbit coupling, which would split Au 5d, Bi 6p and Te 5p, and could mix or swap the make-up of the band edges.", "The remaining notes are on the crystal's structure and ground state.", "The ground state's two gaps alone don't show whether spin–orbit coupling has inverted the bands.", "Without spin–orbit coupling, the gap in r²SCAN+rVV10 of a compound of Pb, Bi or Po can be far wider than the real one, as it is in PbTe and Bi₂Te₃.", "With spin–orbit coupling a gap in r²SCAN+rVV10 is usually too narrow, unless the bands are inverted, so it needn't be nearer the real one than the gap without."], "structure": {"cell": {"a": 8.918, "b": 4.442, "c": 9.868, "beta": 100.74}, "sites": [["Sr", "2e", 0.1698, 0.25, 0.2656], ["Bi", "2e", 0.6646, 0.25, 0.1517], ["Au", "2e", 0.0693, 0.25, 0.5791], ["Te", "2e", 0.0993, 0.25, 0.8761], ["Te", "2e", 0.5815, 0.25, 0.8338], ["Te", "2e", 0.7414, 0.25, 0.476]], "relaxed_in": "r²SCAN+rVV10", "starting_structure": "a calculated one from the Alexandria database"}, "values": {"filled_shells": {"Bi 6s": {"electrons_per_atom": 2.0, "centre_eV": -11.18, "lower_mark_eV": -13.3, "upper_mark_eV": -4.6}, "Bi 6p": {"electrons_per_atom": 2.5, "centre_eV": null, "lower_mark_eV": null, "upper_mark_eV": -2.2}, "Au 5d": {"electrons_per_atom": 9.8, "centre_eV": -4.1, "lower_mark_eV": -5.3, "upper_mark_eV": -2.0}, "Te 5s": {"electrons_per_atom": 1.9, "centre_eV": -11.19, "lower_mark_eV": -12.4, "upper_mark_eV": -8.1}, "Te 5p": {"electrons_per_atom": 4.7, "centre_eV": -2.65, "lower_mark_eV": -5.0, "upper_mark_eV": -1.0}}, "shares_within_0.3_eV_of_the_valence_band_top_percent": {"Te 5p": 71, "Au 5d": 20, "Sr 4d": 6, "the rest": 2}, "shares_within_0.3_eV_of_the_conduction_band_bottom_percent": {"Bi 6p": 45, "Te 5p": 23, "Te 5s": 9, "Sr 4d": 7, "Au 5d": 1, "the rest": 14}, "shares_of_the_highest_filled_state_percent": {"Te 5p": 74, "Au 5d": 19, "Sr 4d": 6, "the rest": 1}, "shares_of_the_lowest_empty_state_percent": {"Bi 6p": 59, "Te 5p": 15, "Te 5s": 14, "Sr 4d": 1, "the rest": 11}}, "ground_state": {"method": "r²SCAN+rVV10", "program": "our DFT code", "energy_above_hull_meV_per_atom": 73, "magnetic_order": "none"}, "notes_on_the_results": {"notes": ["Part of Bi 6p lies far down, among the s bands, which pull its lower mark down to −10.0 eV, and can pull its centre too, which comes out at −4.35 eV, so neither is given as a value."]}, "run_times": {"this_property": ["Our DFT code, r²SCAN+rVV10 single point with density of states, 2 runs (12 atoms, 84 k-points, 546-point k-mesh for the density of states): 46 to 50 s each on 16 vCPUs (AMD EPYC).", "Of these, the runs added for the analysis of the shells (methods run: r²SCAN+rVV10) used 12 vCPU-minutes.", "Of these, the runs added for the analysis of the band edges (methods run: r²SCAN+rVV10) used 13 vCPU-minutes.", "A calculation may also rest on runs that weren't added for it."]}}